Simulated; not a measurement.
{"fragment": "Al(CH3)", "formula": "AlCH3", "face": "η₂-CuAl(001)", "about": "Part of a network of reactions for the thermal atomic layer deposition of CuAl on itself. The slab was cut from the crystal at rev-vdW-DF2's lattice (a = 12.064, b = 4.085, c = 6.914 Å), and is 11.3 Å thick, with its lowest 70% of atoms held and Al and Cu outermost. That cell is monoclinic, with β = 124.9°. In rev-vdW-DF2 it had the lowest surface energy of 43 endings of 6 low-index faces that aren't polar, each in its smallest cell, at chemical potentials midway between those of the film's equilibria with its two neighbouring solids. In rev-vdW-DF2's tests of this slab with Cl, CO and an adatom, a finer k-mesh than the energies' moved an energy of adsorption by up to 0.02 eV (1.6%), a wider cell (where the site was the same) by 0.01 eV (1.1%), and more held layers by 0.05 eV (3.6%), where the percentages are of those energies' mean size. The film is taken to be this form of the crystal, though it may grow in another, or be amorphous.", "method": "Plane-wave PAW DFT. rev-vdW-DF2 made the structures and vibrations, from starts that learned potentials proposed, and r²SCAN+rVV10, optB88-vdW and RPBE are single points on those structures. optB88-vdW is close kin to rev-vdW-DF2, so their agreement shows little, and RPBE has no dispersion, so it binds large fragments too weakly. A star marks what is adsorbed. Each fragment is alone in its cell on a clean face, where a film that grows is crowded and rough. Energies are electronic, with no zero-point energy unless they say so. The slab is Al60Cu55, with its lowest 80 atoms held, in a cell of 1.23 nm² by 30 Å, with a dipole correction. Its k-mesh is 2×2 shifted for structures and 3×3 shifted for energies, which are extrapolated from a Gaussian smearing of 0.2 eV. Each energy had a search for lower electronic states. rev-vdW-DF2's also tested for a magnet, and the other methods have spin only where it found one. Free molecules and solids were relaxed in rev-vdW-DF2 too, in cells and meshes of their own, and each method has one cutoff for them and the slab. Atoms count as bonded within 1.22 times the sum of their covalent radii plus 0.1 Å, and hollows of different stacking aren't told apart. Wavenumbers are with the slab held still, so by the reduced mass the stretch of a bond to one of its atoms is too low, by up to about half where that atom is much the lighter.", "search": "The learned potential PET-MAD relaxed 40 starts, which were made by docking it at random sites. It then tried 16 changes to the lowest. Another learned potential relaxed 96 more starts. DFT relaxed 5 of the proposed structures.", "known_errors": ["Against 9 binding energies of H, O and small molecules on Ru, Rh and Ir, derived from measurements, the mean absolute error was 0.33 eV (29% of the mean size) in rev-vdW-DF2, 0.49 (43%) in r²SCAN+rVV10, 0.33 (29%) in optB88-vdW and 0.29 (25%) in RPBE. In rev-vdW-DF2, all of them were too strong. RPBE's error is mostly that of NH₃ and two alkanes, which it binds too weakly or not at all. In rev-vdW-DF2, 7 differences between them of over 0.2 eV (0.61 on average) were 25% off, and 100% had the right sign. So rev-vdW-DF2 missed our pass mark (0.2 eV and 25%, with differences under 50% off and 85% right in sign). Trends between faces are barely tested. No measured case had a halogen, a precursor or a large ligand, or was on Mo or a compound.", "In all 26 whole reactions that were checked against tabulated enthalpies (of metal halides, carbonyls and RuO₄), all four methods put the way from the gaseous precursor to the film too far uphill, by a mean 1.6 to 1.9 eV a molecule (47% to 57% of the mean size). Their spread doesn't show this error, and how it's shared among the steps is unknown.", "A random 75 early fragments were searched again, about three times as hard and from another seed. In rev-vdW-DF2 that found a state over 0.1 eV lower (3% of a mean formation energy) in 6 of them, by at most 0.8 eV. The larger ones among them had had about 50 to 65 starts on PET-MAD, where later ones have 112."], "formation_energy_eV": {"reaction": "Al(solid) + CH4(g) → Al(CH3)* + 0.5 H2(g)", "rev-vdW-DF2": 0.3, "r²SCAN+rVV10": 0.53, "optB88-vdW": 0.12, "RPBE": 0.5, "range": "0.41 eV, 113% of their mean size (0.41 eV without RPBE)", "signs": "agree"}, "in_rev-vdW-DF2": {"bonded": "Al to 3 Al and 1 Cu", "bonds_to_the_slab_Å": {"Al1–Al(s)": [2.65, 2.68, 2.68], "Al1–Cu(s)": [2.74]}, "own_bonds_Å": {"Al1–C2": 1.99, "C2–H3": 1.1, "C2–H4": 1.1, "C2–H5": 1.1}, "bader_charge_e": 0.48, "bader_charges_e": {"Al1": 1.16, "C2": -0.69, "H3": 0.0, "H4": 0.0, "H5": 0.0}, "work_function_eV": {"clean": 4.09, "with_it": 4.34}, "d_band_centre_of_the_bonded_atoms_when_clean_eV": -3.45, "largest_move_of_a_slab_atom_Å": 0.54, "wavenumbers_cm-1": "44 69 79 166 167 177 593 623 624 1145 1396 1398 2934 3016 3021", "poses_and_their_eV_above_it_on_the_structures_mesh": [["Al to 3 Al and 1 Cu", 0.0], ["Al to 3 Al and 2 Cu", 0.11], ["Al to 2 Al and 2 Cu", 0.32]], "structure_Å": "Al1 0.00 0.00 1.73; C2 -0.23 -0.39 3.66; H3 -0.78 -1.34 3.80; H4 0.74 -0.48 4.16; H5 -0.80 0.41 4.15; Al(s) 1.13 1.91 0.27; Cu(s) -1.08 -1.82 -0.01; Al(s) 1.45 -1.62 0.16; Al(s) -2.11 0.48 0.16"}, "run_times": ["a search for a fragment's poses with the learned potential PET-MAD (120 atoms): 274 s on 16 vCPUs (Intel Xeon).", "relaxations with a learned potential, and not DFT (120 atoms): 13 s on one shared H100.", "rev-vdW-DF2 relaxation of a slab, 6 runs (115 to 120 atoms): 109 to 664 s each on 16 vCPUs (AMD EPYC, Intel Xeon).", "rev-vdW-DF2 single point on a slab, with a search for lower electronic states, 3 runs (115 to 120 atoms): 36 to 521 s each on 16 vCPUs (AMD EPYC, Intel Xeon).", "r²SCAN+rVV10 single point on a slab, with a search for lower electronic states, 2 runs (115 to 120 atoms): 205 to 228 s each on 16 vCPUs (AMD EPYC).", "optB88-vdW single point on a slab, with a search for lower electronic states, 2 runs (115 to 120 atoms): 135 to 174 s each on 16 vCPUs (Intel Xeon).", "RPBE single point on a slab, with a search for lower electronic states, 2 runs (115 to 120 atoms): 85 to 94 s each on 16 vCPUs (AMD EPYC, Intel Xeon).", "rev-vdW-DF2 force constants of an adsorbate by finite differences in the DFT code (120 atoms): 741 s on 16 vCPUs (AMD EPYC)."]}